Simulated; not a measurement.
{"formula": "Rb2Na3IO6", "space_group": "C2/m", "property": "band gap", "method": {"name": "HSE06, without phonons or spin–orbit coupling, but for the values that name the coupling", "program": "dft", "known_error": "In our tests on 150 semiconductors to which it gave 1 to 4 eV, HSE06 missed the measured gap by 0.3 eV on average, and was up to about 1 eV too narrow in ionic ones."}, "notes": ["The change that spin–orbit coupling makes to the gap is from HSE06 made self-consistent with it.", "Coordinates of k are in the reciprocal axes of the conventional cell."], "values": {"band_gap_eV": 3.97, "gap_type": "indirect", "valence_top_at": "zone-boundary point k = (0.5, 0.5, −0.5)", "conduction_bottom_at": "Γ", "least_direct_gap_eV": 4.12, "least_direct_gap_at": "Γ", "band_gap_with_spin_orbit_eV": 3.97, "least_direct_gap_with_spin_orbit_eV": 4.12}, "structure": {"cell": {"a": 5.898, "b": 10.396, "c": 6.608, "beta": 116.86}, "sites": [["Rb", "4g", 0, 0.3219, 0], ["Na", "2a", 0, 0, 0], ["Na", "4h", 0, 0.1654, 0.5], ["I", "2d", 0, 0.5, 0.5], ["O", "4i", 0.3087, 0, 0.664], ["O", "8j", 0.2209, 0.3701, 0.6966]], "relaxed_in": "r²SCAN", "starting_structure": "a calculated one, made by putting other elements into a structure from the Materials Project or the Crystallography Open Database and relaxing it with the learned potential PET-OMat"}, "ground_state": {"method": "r²SCAN", "program": "dft", "energy_above_hull_meV_per_atom": 22, "band_gap_eV": 2.86, "band_gap_with_spin_orbit_eV": 2.87, "magnetic_order": "none"}, "run_times": {"this_property": ["HSE06 single point (12 atoms, 4×4×4 k-mesh): 11 s on 16 vCPUs (Intel Xeon).", "HSE06 single point with band energies (12 atoms, 3×3×3 k-mesh, bands at 1 k-point): 6 s on 16 vCPUs (AMD EPYC).", "HSE06+SOC single point with band energies (12 atoms, 3×3×3 k-mesh, bands at 1 k-point): 1.7 min on 16 vCPUs (Intel Xeon).", "Together these used 32 vCPU-minutes."]}}